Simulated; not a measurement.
{"material": "amorphous Hf₃₃Al₂₉La₂₅Zr₁₃ oxide", "nominal_atomic_percent": {"Al": 10.62, "Hf": 12.09, "La": 9.16, "O": 63.37, "Zr": 4.76}, "how_its_cells_were_made": "The learned potential PET-MAD-S 1.6 cooled 6 melts of about 101 atoms (starting temperature 4300 to 4500 K) at 95 to 99 K/ps, with its pressure corrected to DFT's, to 45% of their starting temperature, and then to 300 K in a few ps. VASP, in r²SCAN+rVV10 without spin, then relaxed each glass's atoms and volume at 0 K. Springs kept the hot anions from pairing. So fast a quench leaves more disorder than a real glass has, and the composition may really crystallise or unmix.", "cell": "Number 3 of 6. One cell's values scatter about the glass's.", "atoms_in_the_cell": {"Al": 10, "Hf": 12, "La": 10, "O": 62, "Zr": 4}, "structure": {"method": "A learned potential's quench, last relaxed in r²SCAN+rVV10 by our DFT code.", "cubic_cell_side_angstrom": 10.972, "positions_angstrom": {"Al": [[3.11, 0.83, 8.8], [7.21, 1.97, 1.8], [3.39, 3.51, 8.67], [7.29, 5.46, 5.27], [4.83, 7.25, 5.42], [1.3, 6.12, 9.43], [3.83, 9.8, 5.53], [10.38, 2.51, 4.69], [1.3, 4.74, 0.66], [7.98, 10.22, 1.68]], "Hf": [[10.87, 5.22, 3.67], [3.94, 2.45, 0.9], [7.01, 7.47, 8.1], [4.33, 9.08, 8.39], [10.06, 5.65, 6.73], [6.96, 7.73, 0.42], [6.94, 0.44, 4.92], [10.06, 8.26, 8.83], [10.01, 10.75, 5.96], [10.21, 7.32, 1.25], [6.69, 5.08, 1.87], [6.08, 4.41, 8.3]], "La": [[4.77, 10.22, 2.35], [6.68, 0.31, 9.63], [9.17, 4.18, 10.28], [1.92, 9.23, 0.01], [2.37, 4.85, 6.05], [0.44, 1.59, 1.71], [1.21, 8.32, 4.1], [3.83, 6.45, 2.47], [5.16, 3.19, 4.89], [8.29, 8.2, 4.19]], "O": [[6.49, 1.67, 6.43], [3.95, 8.32, 6.53], [8.96, 1.67, 5.39], [8.98, 5.69, 4.99], [7.14, 2.79, 8.99], [2.28, 10.3, 4.92], [8.36, 6.17, 0.73], [4.86, 3.98, 2.01], [10.49, 1.94, 10.56], [4.46, 3.76, 7.21], [8.76, 0.76, 8.24], [0.39, 1.08, 4.54], [4.7, 4.33, 9.79], [1.82, 5.68, 3.41], [9.49, 3.99, 7.79], [10.37, 3.22, 3.09], [7.45, 5.67, 9.09], [2.0, 3.26, 1.23], [8.19, 8.23, 9.66], [5.77, 1.45, 0.86], [6.69, 1.87, 3.48], [8.87, 7.27, 7.26], [6.63, 9.79, 0.61], [2.86, 7.83, 9.23], [2.53, 5.96, 0.22], [10.37, 9.86, 10.14], [8.55, 0.85, 1.44], [10.88, 5.35, 1.55], [5.22, 6.36, 7.96], [3.69, 8.52, 1.35], [4.22, 8.37, 4.12], [0.48, 4.67, 10.09], [2.84, 2.7, 5.02], [6.59, 7.05, 5.73], [8.12, 10.07, 5.8], [5.02, 10.88, 4.81], [1.69, 0.14, 9.55], [2.48, 2.22, 7.75], [0.22, 6.61, 8.1], [0.54, 6.4, 5.49], [6.23, 9.38, 7.86], [4.23, 5.68, 4.94], [0.04, 3.95, 5.5], [5.52, 7.98, 9.83], [5.5, 6.15, 0.54], [10.59, 9.61, 7.51], [10.32, 9.45, 4.54], [7.19, 10.13, 3.24], [3.06, 0.82, 1.65], [7.06, 4.24, 6.47], [2.58, 5.16, 8.55], [0.69, 8.65, 1.84], [10.14, 7.05, 3.24], [3.58, 2.19, 9.91], [0.27, 7.39, 10.4], [7.72, 3.53, 1.18], [3.41, 10.77, 7.2], [6.6, 7.19, 2.46], [4.38, 10.69, 9.57], [0.25, 1.09, 7.08], [8.74, 8.68, 1.54], [6.68, 4.78, 3.82]], "Zr": [[4.2, 6.31, 9.9], [10.73, 0.56, 9.12], [8.24, 2.44, 7.24], [2.0, 1.16, 5.96]]}}, "density": {"method": "The volume that VASP's r²SCAN+rVV10 gave after the learned potential's quench.", "known_error": "It was 4% from the measured density (root mean square) in 45 oxide glasses and dense films.", "g_per_cm3": 6.48}, "thermal_conductivity": {"method": "Calculated by the harmonic theory of Allen and Feldman, in r²SCAN+rVV10 without spin, by our plane-wave PAW DFT code. That relaxed the cell's atoms again at its volume, to 0.003 eV/Å, and found its force constants by perturbation theory, at 500 eV and Γ. They were interpolated to 4×4×4 wavevectors, with the long-ranged forces of the Born charges. A mode's diffusivity sums its couplings to the others by the heat flux, and we gave that sum's delta function a Gaussian's standard deviation of 1.2 meV, which is four spacings of the lower half of the modes. The modes have Bose–Einstein statistics, and the structure is frozen at every temperature. Anharmonicity, the long free paths of sound waves, any electrons' heat and a film's interfaces are left out.", "known_error": "It usually reads low, and it failed its check on films. For about 55 bulk oxide glasses at room temperature, it gave a median 0.8 of the measured value, and 0.65 to 1.1 for eight in ten. About a quarter of those were measured as diffusivities, which we multiplied by our own heat capacities. For 19 oxide and nitride films the median was 0.8 too, but that range was 0.5 to 1.6, and it predicted the changes between one laboratory's films no better than assuming none. In–Zn and In–Ga–Zn oxides read 0.45 to 0.75, and no oxide of Hf or Zr could be checked. Other temperatures are nearly unchecked, and the cold values can be much lower still, as Si₃N₄'s was at 100 K.", "at_300_k_w_per_m_k": 0.758, "along_x_y_and_z_at_300_k_w_per_m_k": [0.759, 0.799, 0.718], "by_temperature_w_per_m_k": {"100 K": 0.363, "150 K": 0.51, "200 K": 0.622, "250 K": 0.701, "300 K": 0.758, "400 K": 0.83, "500 K": 0.869, "600 K": 0.893}}, "dielectric_response": {"method": "Perturbation theory in r²SCAN+rVV10 by our DFT code, on a shifted 2×2×2 mesh, with the ions' part from the harmonic modes at Γ. One soft mode can dominate that part in a cell.", "known_error": "These weren't themselves checked against measurements. In 356 oxide cells both constants were a median 2% above those of a method in VASP, whose static constant erred by about 25% against measured oxides. That one was 1.6 to 1.8 times too high for five of nine films with much La or Zr, and only 0.4 to 0.6 of the four highest measured constants, those of Nb₂O₅, SrTa₂O₆, LaLuO₃ and a bismuth borate.", "electronic_dielectric_constant": 3.9, "static_dielectric_constant": 18.3, "mean_born_charges_e": {"Al": 2.84, "Hf": 4.63, "La": 4.15, "O": -2.33, "Zr": 4.8}}, "run_times": ["r²SCAN+rVV10 relaxation, perturbation theory with a field and Allen–Feldman sums in our DFT code (98 atoms): 599 s on 16 vCPUs (AMD EPYC)."]}